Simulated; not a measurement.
{"formula": "Ba3Ce2PuO9", "space_group": "P-3m1", "property": "effective masses", "method": {"name": "r²SCAN without spin–orbit coupling or phonons, as the bare bands' conductivity masses, averaged over each edge's carriers at 300 K", "program": "The DFT code and BoltzTraP2 26.3.1"}, "notes": ["A carrier's mass is the harmonic mean over directions.", "The distance to the next band is the least at one k-point, among the states within 0.1 eV of the edge.", "A density-of-states mass is that of one band with both spins which would hold as many carriers.", "The moments are held in their order, which a real crystal may have lost at 300 K. Another order, even of nearly the same energy, can halve or double a heavy mass.", "Values are capped at 50 mₑ. A heavier mass is only rough, and the interpolation's noise can make it far too light.", "In reality an actinide's 5f bands are much changed by spin–orbit coupling and by correlation, which are left out, so the figures for any edge that is made of them are only a rough guide.", "The remaining notes are on the crystal's structure and ground state.", "A partly filled 5f shell has several states in r²SCAN, and a calculation can end in one that is up to 0.1 eV per atom above the lowest, with another gap and another ranking of the magnetic orders.", "r²SCAN puts the filled 5f levels of plutonium too high and the empty ones too low, so the real gap may be much wider than r²SCAN's, as it was by 1.5 to 2 eV in our tests of three dioxides.", "r²SCAN can choose the wrong magnetic order, or give one to a crystal that really has none."], "caution": "Some of these results are doubtful; see the notes after them.", "values": {"electron_mass_mₑ": "over 50", "electron_masses_by_direction_mₑ": {"in the ab plane": "over 50", "along c": "over 50"}, "electron_density_of_states_mass_mₑ": 39, "effective_density_of_conduction_states_at_300_K_per_cm3": 6.1e+21, "conduction_bottom_at": "L", "distance_to_the_next_conduction_band_of_its_spin_eV": 0.0, "distance_to_the_conduction_bottom_of_the_other_spin_eV": 0.01, "hole_mass_mₑ": "over 50", "hole_masses_by_direction_mₑ": {"in the ab plane": "over 50", "along c": "over 50"}, "hole_density_of_states_mass_mₑ": 21, "effective_density_of_valence_states_at_300_K_per_cm3": 2.4e+21, "valence_top_at": "K", "distance_to_the_next_valence_band_of_its_spin_eV": 0.22, "distance_to_the_valence_top_of_the_other_spin_eV": 2.08}, "structure": {"cell": {"a": 6.26, "c": 7.664}, "sites": [["Ba", "1a", 0, 0, 0], ["Ba", "2d", "1/3", "2/3", 0.3349], ["Ce", "2d", "1/3", "2/3", 0.8318], ["Pu", "1b", 0, 0, 0.5], ["O", "3e", 0.5, 0, 0], ["O", "6i", 0.1654, 0.8346, 0.6643]], "relaxed_in": "r²SCAN", "starting_structure": "a calculated one from the Alexandria database"}, "ground_state": {"method": "r²SCAN", "program": "dft", "energy_above_hull_meV_per_atom": 46, "magnetic_order": "ferromagnetic", "kind_of_order_is_decided_in_this_method": false}, "notes_on_the_results": {"notes": ["Electrons, whose edge lies at L: 340 mₑ in the ab plane and 140 along c, with a harmonic mean of 230. Their density-of-states mass, that of one band with both spins which would hold as many carriers as all their valleys do, is 39.0 mₑ. At the edge's own wavevector, the next band of its spin lies 0.02 eV higher. Among the states within 0.1 eV of the edge, that vertical distance falls to zero. The other spin's edge lies about 0.01 eV higher.", "Holes, whose edge lies at K: 2700 mₑ in the ab plane and 74 along c, with a harmonic mean of 210. Their density-of-states mass, that of one band with both spins which would hold as many carriers as all their valleys do, is 20.7 mₑ. At the edge's own wavevector, the next band of its spin lies 0.38 eV lower. Among the states within 0.1 eV of the edge, that vertical distance falls to about 0.22 eV. The other spin's edge lies about 2.08 eV lower.", "HSE06 puts the conduction bottom at A, so the electrons' masses may differ from these.", "HSE06 puts the valence top at Γ, so the holes' masses may differ from these.", "The gap of these bands, 0.55 eV, is well under HSE06's, 3.00, so their edges may be other states than the real ones, or have other shapes.", "The conduction band may be cerium's 4f, which r²SCAN misplaces.", "The remaining notes are on the crystal's structure and ground state.", "The ground state's moments on plutonium are the spins alone, without the orbital moments that spin–orbit coupling brings. The real moments on plutonium, and their order, may be quite different, or they may vanish.", "The magnetic order is undecided, since the lowest states are too close to rank with confidence."], "on_the_method": {"known_error": "We have no test on magnets or on bands as narrow as its electrons' and holes', whose masses depend strongly on the functional, and whose real carriers often hop as small polarons."}}, "run_times": {"this_property": ["r²SCAN single point with band energies, 4 runs (15 atoms, 144 k-points, spin-polarised): from 34 s (bands at 38 k-points) to 1.8 min (bands at 320 k-points) on 16 vCPUs (Intel Xeon), summing to 4.5 min.", "BoltzTraP2, band interpolation and Boltzmann transport (15 atoms, 26 bands, 64 irreducible k-points): 8 s on 4 vCPUs (AMD EPYC).", "Together these used 73 vCPU-minutes."]}}